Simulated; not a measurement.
{"material": "amorphous Zr₇₂Ni₂₂Mo₆", "nominal_atomic_percent": {"Mo": 6.0, "Ni": 22.0, "Zr": 72.0}, "how_its_cells_were_made": "The learned potential PET-MAD-S 1.6 cooled 6 melts of about 100 atoms (starting temperature 1800 to 2000 K) at 14 to 16 K/ps, with its pressure corrected to DFT's, to 45% of their starting temperature, and then to 300 K in a few ps. VASP, in r²SCAN at one k-point, without spin, then relaxed each glass's atoms and volume at 0 K. So fast a quench leaves more disorder than a real glass has, and the composition may really crystallise or unmix.", "cell": "Number 6 of 6. One cell's values scatter about the glass's.", "atoms_in_the_cell": {"Mo": 6, "Ni": 22, "Zr": 72}, "structure": {"method": "A learned potential's quench, relaxed in r²SCAN by VASP.", "cubic_cell_side_angstrom": 12.573, "positions_angstrom": {"Mo": [[7.54, 1.68, 10.87], [2.74, 7.88, 11.24], [10.74, 5.41, 0.75], [6.01, 5.4, 2.13], [7.46, 4.47, 5.07], [2.41, 3.2, 11.45]], "Ni": [[5.15, 8.46, 2.55], [2.56, 11.44, 2.66], [8.03, 1.7, 8.4], [11.46, 0.84, 3.68], [12.51, 9.49, 6.97], [10.32, 4.44, 5.58], [9.68, 7.66, 0.17], [3.18, 0.26, 7.77], [9.29, 1.53, 2.72], [0.12, 9.72, 12.32], [7.58, 10.65, 0.26], [5.49, 1.16, 1.59], [8.96, 8.16, 4.0], [9.43, 3.15, 9.97], [0.93, 7.23, 7.29], [7.97, 6.48, 8.73], [0.67, 1.46, 11.99], [2.0, 5.89, 0.19], [6.42, 3.53, 0.41], [6.58, 10.5, 9.0], [10.79, 8.84, 10.67], [10.15, 1.09, 11.28]], "Zr": [[11.18, 1.16, 1.02], [0.68, 3.85, 0.94], [9.06, 3.48, 0.19], [3.02, 2.18, 6.15], [3.33, 7.08, 8.6], [1.43, 4.56, 4.34], [11.03, 8.55, 2.35], [1.64, 12.12, 5.0], [4.32, 5.36, 11.72], [10.57, 1.3, 8.4], [1.23, 1.87, 3.18], [6.83, 4.16, 10.17], [4.21, 0.89, 3.7], [5.07, 8.45, 12.56], [5.88, 7.29, 9.81], [1.13, 2.37, 8.85], [10.68, 10.6, 8.73], [9.67, 5.84, 10.51], [3.5, 6.42, 2.25], [8.28, 9.02, 7.94], [11.07, 12.04, 5.7], [7.14, 9.8, 4.76], [5.36, 11.1, 1.88], [2.94, 7.12, 5.2], [7.16, 0.13, 4.11], [8.13, 8.87, 11.0], [12.46, 2.27, 5.92], [7.4, 6.18, 12.49], [12.27, 12.06, 10.86], [2.62, 10.6, 12.16], [10.35, 9.28, 5.71], [2.69, 0.73, 0.86], [5.59, 11.55, 11.54], [8.49, 11.91, 10.27], [5.66, 0.52, 9.0], [2.53, 9.67, 6.87], [0.71, 11.88, 7.96], [8.66, 4.04, 7.72], [4.05, 3.43, 8.96], [4.88, 2.04, 11.73], [3.91, 9.8, 4.24], [1.31, 5.42, 10.01], [3.76, 3.46, 1.73], [9.57, 11.29, 3.0], [7.77, 8.7, 1.82], [2.04, 4.84, 7.11], [5.41, 8.61, 6.92], [11.79, 6.55, 5.28], [9.33, 2.0, 5.37], [6.33, 2.19, 6.32], [12.35, 7.24, 12.13], [8.12, 12.07, 6.98], [7.89, 0.55, 0.78], [0.9, 9.19, 9.72], [6.22, 6.96, 4.32], [8.74, 6.65, 6.15], [1.96, 8.85, 1.66], [5.82, 5.42, 7.18], [11.11, 7.45, 8.3], [2.77, 0.24, 10.23], [4.51, 4.39, 4.54], [4.07, 10.04, 9.42], [7.07, 2.91, 2.92], [0.72, 9.26, 4.38], [11.62, 4.43, 7.92], [9.0, 5.82, 2.93], [11.05, 3.6, 3.15], [10.22, 10.6, 0.13], [0.09, 11.34, 2.05], [5.04, 11.74, 6.35], [0.3, 6.36, 2.51], [11.71, 3.41, 10.99]]}}, "density": {"method": "The volume that VASP's r²SCAN gave after the learned potential's quench.", "known_error": "Against 31 measured amorphous metals it was 3% high on average, and its root-mean-square error in a change was 9%.", "g_per_cm3": 7.05}, "resistivity": {"method": "Calculated by the Kubo–Greenwood formula, in r²SCAN without spin, by our plane-wave PAW DFT code, at 500 eV on a shifted 3×3×3 mesh. The formula's delta function is broadened to a half-width of 0.1 eV at 1/e of its height. The conductivity is averaged over the axes. The structure is VASP's relaxed one, with no thermal motion, so the temperature enters only by the Fermi function. Spin–orbit coupling, localisation beyond the cell, and a real sample's impurities, voids and surfaces are left out.", "known_error": "It narrowly missed our bar on 93 measured amorphous metals with under 40% of Mn, Fe and Co. It was about 10% low on average, and the root-mean-square error of the logarithm was 26% (32% among films), against 53% for one constant. By a split made afterwards, the 71 that are based on transition metals give 21% against 28%, with 83% of clearly different pairs in the right order, where our bar is 85%. All ten that measure over 300 µΩ cm came out at 0.4 to 0.7 of that. Only one of the 93 held nitrogen, and none was a boride or phosphide of an early transition metal.", "at_300_k_microohm_cm": 161.0, "at_other_broadenings_microohm_cm": {"0.05 eV": 162.0, "0.2 eV": 151.0, "0.4 eV": 143.0}, "notes_on_the_results": {"cautions": ["Among the checked alloys that were calculated at 100 to 200 µΩ cm, one constant did as well as this method (22%), so a small difference from another such alloy may not be real."]}}, "density_of_states": {"method": "Our sums over the same levels, in r²SCAN without spin, by our plane-wave PAW DFT code, each broadened by exp(−x²/s²) with s = 0.15 eV, and counting both spins.", "known_error": "It wasn't checked against measurements. A measured Sommerfeld coefficient is larger than the bare one, by the electrons' coupling to vibrations and spins.", "at_the_fermi_level_per_ev_and_atom": 1.0}, "run_times": ["r²SCAN ground state and Kubo–Greenwood sums in our DFT code (100 atoms): 398 s on 16 vCPUs (AMD EPYC)."]}